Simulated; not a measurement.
{"material": "ZrZn₂ on β-Ga₂O₃(001)", "family": "contacts to zinc oxide and gallium oxide", "design": {"semiconductor": "beta-Ga2O3", "face": "(001)", "contact": "ZrZn2"}, "name": "ZrZn₂ on β-Ga₂O₃(001)", "semiconductor": "beta-Ga2O3", "semiconductor_face": "(001)", "contact": "ZrZn2", "contact_structure": "relaxed from COD 1540924", "contact_space_group": "Fd-3m", "spin": "none, so any magnetic order is left out", "terminating_element": null, "segregated_element": null, "method": "Periodic cells of alternating semiconductor and contact, each with two interfaces and its own orientation of the contact, which takes the strain. The learned potential PET-MAD chose each cell's endings and arrangement. The DFT code then relaxed all but the semiconductor's middle in r²SCAN (PAW, 480 eV). A barrier joins r²SCAN's Fermi level to the bulk's HSE06 band edges through the electrostatic potential in that middle. It and the interface energy are means of the cell's two interfaces. The interface energy is against the bulk semiconductor and the strained contact, whose strain energy is the learned potential's, at the chemical potentials given, which are in the middle of any range that is left free, and against the pure element for any added atoms. That with no reservoir has each cell at the potentials that favour it least, of those that the two crystals allow. A relaxation has settled once its forces are under 0.12 eV/Å and the next step promises under 0.03 eV, or once they are under 0.35 eV/Å and two steps have gained under 0.03 eV.", "check_against_measurements": {"summary": "This method failed its comparison with measurements on such contacts. Against published electron barriers of 28 contacts on ZnO and β-Ga₂O₃, it was 0.57 eV off (root mean square), and 0.28 eV too low on average. The difference between two contacts was 0.75 eV off, which is worse than the 0.25 eV of predicting none, as it makes barriers vary with the metal far more than measured ones do. Compounds and interface energies are unchecked. That comparison came before the search was made to favour stoichiometric faces, and a rerun of most of its cases was still worse than predicting none. The calculated gaps of ZnO and β-Ga₂O₃ are only 2.50 and 4.19 eV, against a measured 3.35 (as quoted in Allen's thesis, University of Canterbury, 2008) and 4.88 (as quoted by Mock et al., Physical Review B 96, 245205, 2017), so hole barriers are probably too low. So these values are this method's, and aren't known to be a real contact's.", "properties": {}}, "notes": ["every interface is clean and at 0 K; the search lets the outer 3 to 4 Å of each crystal mix, which for a reactive metal can take up most or all of the contact, as that may be only 11 Å thick", "the search is short and can miss the lowest arrangement, and the barriers have no image lowering or band bending", "the k-mesh is shifted to leave out the zone's centre, so states at a band's very edge aren't sampled; a negative barrier means that the Fermi level lies in the band, and its size is rough", "in choosing the cells, any more or less O than a stoichiometric face has was priced at whichever end of the semiconductor's range of chemical potentials favours it least"], "caution": "Some of these results are doubtful; see the notes after them.", "electron_barrier_eV": 0.01, "hole_barrier_eV": 4.17, "hse06_band_gap_eV": 4.19, "interface_energy_J_per_m2": -2.25, "interface_energy_with_no_reservoir_J_per_m2": -0.06, "values_are": "means over the cells", "cells_without_a_result": 0, "barrier_standard_error_eV": 0.27, "barrier_standard_error_is": "from the 0.27 eV by which such a contact's cells usually scatter", "chemical_potentials_against_the_elements_eV": {"Ga": -2.61, "O": -1.74, "Zr": -0.5, "Zn": -0.25}, "cells": [{"contact_face": "(110)", "contact_strains_percent": [4.4, -6.4], "area_angstrom2": 74.5, "formula": "Ga64O107Zn43Zr24", "electron_barrier_eV": 0.01, "hole_barrier_eV": 4.17, "interface_energy_J_per_m2": -2.25, "rough_electron_barriers_at_the_semiconductors_upper_and_lower_faces_from_the_field_in_its_middle_eV": [-0.06, 0.08], "k_mesh": [4, 4, 1], "largest_force_eV_per_angstrom": 0.118, "relaxation_settled": true, "thickest_mixed_layer_angstrom": 0.4, "contact_atoms": 67, "contact_atoms_over_3.6_angstrom_from_the_semiconductors": 38, "structure_from_the_learned_potential": {"lattice_angstrom": [[4.557, 6.128, 0.0], [-7.596, 6.128, 0.0], [-0.403, 4.021, 39.223]], "species": ["Zn", "Zr", "Zr", "Zn", "Zr", "Zn", "Zn", "Zr", "Zn", "Zn", "Zn", "Zn", "Zn", "Zn", "Zn", "O", "O", "Zn", "Zr", "Zr", "Zr", "Zr", "O", "O", "O", "O", "O", "O", "O", "O", "O", "Ga", "Ga", "Ga", "O", "O", "Ga", "O", "Ga", "Ga", "Ga", "Ga", "O", "O", "O", "O", "O", "O", "O", "O", "Ga", "Ga", "Ga", "Ga", "O", "O", "O", "O", "Ga", "Ga", "Ga", "Ga", "O", "O", "O", "O", "O", "O", "O", "O", "Ga", "Ga", "Ga", "Ga", "O", "O", "O", "O", "Ga", "Ga", "Ga", "Ga", "O", "O", "O", "O", "O", "O", "O", "O", "Ga", "Ga", "Ga", "Ga", "O", "O", "O", "O", "Ga", "Ga", "Ga", "Ga", "O", "O", "O", "O", "O", "O", "O", "O", "Ga", "Ga", "Ga", "Ga", "O", "O", "O", "O", "Ga", "Ga", "Ga", "Ga", "O", "O", "O", "O", "O", "O", "O", "O", "Ga", "Ga", "Ga", "Ga", "O", "O", "O", "O", "Ga", "Ga", "Ga", "Ga", "O", "O", "O", "O", "O", "O", "O", "O", "Ga", "Ga", "Ga", "Ga", "O", "O", "O", "O", "Ga", "Ga", "Ga", "Ga", "O", "O", "O", "O", "O", "O", "O", "O", "Ga", "Ga", "Ga", "Ga", "O", "O", "O", "O", "Ga", "Ga", "Ga", "Ga", "O", "O", "O", "O", "O", "O", "O", "O", "Zr", "Zr", "Zr", "Zn", "O", "Zr", "Zn", "Zn", "Zn", "Zn", "Zn", "Zn", "Zr", "Zr", "Zn", "Zn", "Zn", "Zr", "Zr", "Zn", "Zn", "Zn", "Zn", "Zn", "Zn", "Zn", "Zn", "Zn", "Zr", "Zr", "Zr", "Zr", "Zn", "Zn", "Zn", "Zn", "Zn", "Zn", "Zn", "Zn", "Zr", "Zr", "Zr", "Zr", "Zn", "Zn", "Zn", "Zn"], "cartesian_positions_angstrom": [[-0.05, 6.347, -15.95], [-0.043, 0.144, -15.84], [-0.641, 3.402, -15.822], [-1.964, 7.912, -15.783], [-3.884, 3.301, -15.762], [1.877, 4.852, -15.789], [-3.824, 9.464, -15.715], [-4.664, 6.519, -15.422], [-2.213, 5.531, -14.726], [2.113, 7.239, -14.647], [-1.765, 10.259, -14.51], [1.818, 2.71, -14.29], [-0.239, 1.674, -13.599], [-2.159, 3.352, -13.56], [-4.263, 4.801, -13.307], [-1.25, 6.875, -12.892], [1.535, 6.369, -12.866], [-5.984, 6.495, -12.721], [-0.046, 4.956, -12.712], [-3.113, 7.58, -12.588], [3.226, 5.151, -12.544], [0.339, 7.991, -12.325], [-3.245, 9.574, -11.916], [1.539, 3.97, -11.833], [-1.53, 4.036, -11.746], [-4.62, 3.725, -11.684], [-3.098, 6.517, -10.866], [0.02, 6.264, -10.783], [-6.074, 6.226, -10.748], [3.136, 6.005, -10.736], [1.464, 8.343, -10.172], [1.46, 3.283, -10.115], [-1.572, 3.288, -10.092], [-3.061, 9.439, -10.032], [-0.06, 2.283, -9.975], [-1.514, 8.436, -9.924], [-0.028, 9.501, -9.89], [-4.61, 8.48, -9.833], [-4.598, 6.584, -9.576], [-1.53, 6.525, -9.578], [0.049, 0.393, -9.566], [1.529, 6.448, -9.548], [-1.582, 4.677, -8.886], [1.479, 4.635, -8.842], [-3.002, 10.791, -8.81], [-4.524, 4.761, -8.782], [3.014, 6.723, -8.188], [-3.02, 6.761, -8.17], [-0.004, 6.723, -8.163], [-6.092, 6.747, -8.126], [0.001, 4.846, -7.407], [3.038, 4.848, -7.397], [-3.033, 4.887, -7.392], [-1.525, 11.017, -7.356], [-3.049, 2.918, -7.283], [-1.499, 9.076, -7.185], [-0.018, 2.925, -7.196], [-4.551, 9.069, -7.136], [-1.534, 1.928, -6.833], [-3.024, 8.078, -6.816], [0.002, 8.053, -6.816], [-6.082, 8.087, -6.804], [-3.051, 11.363, -6.265], [-4.547, 5.227, -6.26], [1.516, 5.209, -6.28], [-1.515, 5.197, -6.283], [0.004, 7.613, -5.059], [-1.529, 1.496, -5.069], [-3.031, 7.61, -5.059], [-6.081, 7.612, -5.051], [-3.038, 10.878, -4.484], [-4.557, 4.751, -4.484], [1.519, 4.751, -4.484], [-1.519, 4.751, -4.484], [0.0, 3.757, -4.196], [-4.557, 9.885, -4.196], [-3.038, 3.757, -4.196], [-1.519, 9.885, -4.196], [0.0, 1.848, -3.866], [-4.557, 7.976, -3.866], [1.519, 7.976, -3.866], [-1.519, 7.976, -3.866], [-3.038, 12.213, -3.178], [-4.557, 6.085, -3.178], [1.519, 6.085, -3.178], [-1.519, 6.085, -3.178], [0.0, 8.141, -2.462], [-1.519, 2.013, -2.462], [-3.038, 8.141, -2.462], [-6.076, 8.141, -2.462], [0.0, 6.251, -1.775], [3.038, 6.251, -1.775], [-3.038, 6.251, -1.775], [-6.076, 6.251, -1.775], [0.0, 4.341, -1.445], [3.038, 4.341, -1.445], [-3.038, 4.341, -1.445], [-1.519, 10.469, -1.445], [0.0, 9.476, -1.156], [-1.519, 3.348, -1.156], [-3.038, 9.476, -1.156], [1.519, 3.348, -1.156], [0.0, 0.476, -0.616], [-4.557, 6.604, -0.616], [1.519, 6.604, -0.616], [-1.519, 6.604, -0.616], [0.0, 9.008, 0.616], [-1.519, 2.88, 0.616], [-3.038, 9.008, 0.616], [1.519, 2.88, 0.616], [0.0, 0.008, 1.156], [-4.557, 6.136, 1.156], [1.519, 6.136, 1.156], [-1.519, 6.136, 1.156], [0.0, 5.143, 1.445], [3.038, 5.143, 1.445], [-3.038, 5.143, 1.445], [-6.076, 5.143, 1.445], [0.0, 3.233, 1.775], [-4.557, 9.361, 1.775], [-3.038, 3.233, 1.775], [-1.519, 9.361, 1.775], [0.0, 1.343, 2.462], [-4.557, 7.471, 2.462], [1.519, 7.471, 2.462], [-1.519, 7.471, 2.462], [0.0, 9.527, 3.178], [-1.519, 3.399, 3.178], [-3.038, 9.527, 3.178], [1.519, 3.399, 3.178], [0.0, 7.636, 3.866], [-1.519, 1.509, 3.866], [-3.038, 7.636, 3.866], [-6.076, 7.636, 3.866], [0.0, 5.727, 4.196], [3.038, 5.727, 4.196], [-3.038, 5.727, 4.196], [-6.076, 5.727, 4.196], [-4.557, 4.734, 4.484], [-1.519, 4.734, 4.484], [-3.038, 10.861, 4.484], [1.519, 4.734, 4.484], [0.001, 1.88, 5.046], [-4.552, 8.004, 5.05], [1.515, 7.996, 5.055], [-1.519, 7.992, 5.068], [-4.572, 4.278, 6.279], [-1.527, 4.262, 6.263], [-3.027, 10.406, 6.283], [1.528, 4.27, 6.273], [-4.548, 7.553, 6.806], [0.005, 1.418, 6.801], [1.514, 7.523, 6.809], [-1.517, 7.536, 6.828], [3.046, 6.545, 7.154], [-6.066, 6.565, 7.167], [-0.005, 6.537, 7.204], [-3.042, 6.552, 7.218], [-3.05, 4.609, 7.378], [-0.0, 4.602, 7.378], [3.049, 4.633, 7.399], [-1.52, 10.774, 7.418], [-3.074, 2.737, 8.131], [-4.526, 8.891, 8.139], [-0.001, 2.743, 8.135], [-1.512, 8.865, 8.19], [-1.545, 4.758, 8.788], [1.511, 4.811, 8.841], [-4.579, 4.793, 8.866], [-2.973, 10.96, 8.872], [-2.988, 9.061, 9.52], [1.516, 2.972, 9.52], [-1.595, 2.919, 9.543], [0.021, 9.076, 9.609], [2.987, 7.167, 9.856], [-6.054, 7.238, 9.895], [-0.044, 7.153, 10.022], [-3.002, 7.146, 10.038], [0.009, 0.132, 10.048], [-1.529, 6.037, 10.043], [-4.568, 6.168, 10.063], [1.492, 6.166, 10.1], [-4.47, 9.444, 10.684], [-0.074, 3.287, 10.716], [-3.048, 3.248, 10.769], [-1.507, 9.2, 10.905], [1.452, 5.369, 11.79], [4.348, 5.869, 11.826], [-4.69, 5.806, 11.849], [-1.318, 5.729, 11.884], [3.144, 4.387, 12.412], [-1.413, 7.788, 12.4], [-0.111, 4.111, 12.546], [-3.084, 2.844, 12.752], [1.672, 2.85, 12.867], [-4.588, 7.379, 13.081], [-1.028, 1.144, 13.148], [-5.272, 4.462, 13.157], [1.284, 6.619, 14.209], [-2.656, 9.529, 14.303], [-2.994, 4.979, 14.308], [0.803, 1.884, 14.556], [-0.101, 8.833, 15.282], [-1.627, 2.749, 15.356], [-2.756, 7.279, 15.446], [-0.819, 5.795, 15.44], [1.081, 4.315, 15.575], [3.695, 5.722, 15.656], [-5.391, 5.848, 15.72], [-4.628, 8.842, 15.81], [-2.876, 5.05, 16.881], [0.855, 2.023, 17.004], [-2.494, 9.601, 16.878], [1.225, 6.588, 16.846], [-5.013, 4.258, 18.19], [-1.231, 1.205, 18.18], [-6.928, 5.791, 18.242], [-3.117, 2.739, 18.074], [-0.456, 4.275, 18.188], [-4.225, 7.305, 18.272], [-1.215, 7.326, 18.115], [2.574, 4.306, 18.23], [-2.554, 9.612, 19.488], [1.248, 6.572, 19.482], [0.865, 1.975, 19.535], [-2.918, 5.017, 19.485], [-4.643, 8.862, 20.85], [-0.822, 5.806, 20.798], [1.074, 4.276, 20.846], [-2.725, 7.334, 20.839], [-0.065, 8.824, 20.739], [3.71, 5.788, 20.833], [-5.411, 5.804, 20.814], [-1.609, 2.735, 20.8], [0.856, 1.941, 22.104], [-2.918, 5.026, 22.076], [1.316, 6.56, 22.136], [-2.576, 9.657, 22.058]]}, "structure_relaxed_in_r2scan": {"lattice_angstrom": [[4.557, 6.128, 0.0], [-7.596, 6.128, 0.0], [-0.547, 3.89, 39.176]], "species": ["Zn", "Zr", "Zr", "Zn", "Zr", "Zn", "Zn", "Zr", "Zn", "Zn", "Zn", "Zn", "Zn", "Zn", "Zn", "O", "O", "Zn", "Zr", "Zr", "Zr", "Zr", "O", "O", "O", "O", "O", "O", "O", "O", "O", "Ga", "Ga", "Ga", "O", "O", "Ga", "O", "Ga", "Ga", "Ga", "Ga", "O", "O", "O", "O", "O", "O", "O", "O", "Ga", "Ga", "Ga", "Ga", "O", "O", "O", "O", "Ga", "Ga", "Ga", "Ga", "O", "O", "O", "O", "O", "O", "O", "O", "Ga", "Ga", "Ga", "Ga", "O", "O", "O", "O", "Ga", "Ga", "Ga", "Ga", "O", "O", "O", "O", "O", "O", "O", "O", "Ga", "Ga", "Ga", "Ga", "O", "O", "O", "O", "Ga", "Ga", "Ga", "Ga", "O", "O", "O", "O", "O", "O", "O", "O", "Ga", "Ga", "Ga", "Ga", "O", "O", "O", "O", "Ga", "Ga", "Ga", "Ga", "O", "O", "O", "O", "O", "O", "O", "O", "Ga", "Ga", "Ga", "Ga", "O", "O", "O", "O", "Ga", "Ga", "Ga", "Ga", "O", "O", "O", "O", "O", "O", "O", "O", "Ga", "Ga", "Ga", "Ga", "O", "O", "O", "O", "Ga", "Ga", "Ga", "Ga", "O", "O", "O", "O", "O", "O", "O", "O", "Ga", "Ga", "Ga", "Ga", "O", "O", "O", "O", "Ga", "Ga", "Ga", "Ga", "O", "O", "O", "O", "O", "O", "O", "O", "Zr", "Zr", "Zr", "Zn", "O", "Zr", "Zn", "Zn", "Zn", "Zn", "Zn", "Zn", "Zr", "Zr", "Zn", "Zn", "Zn", "Zr", "Zr", "Zn", "Zn", "Zn", "Zn", "Zn", "Zn", "Zn", "Zn", "Zn", "Zr", "Zr", "Zr", "Zr", "Zn", "Zn", "Zn", "Zn", "Zn", "Zn", "Zn", "Zn", "Zr", "Zr", "Zr", "Zr", "Zn", "Zn", "Zn", "Zn"], "cartesian_positions_angstrom": [[0.098, 6.548, -15.91], [0.067, 0.23, -15.613], [-0.528, 3.517, -15.771], [-1.817, 8.063, -15.69], [-3.748, 3.404, -15.758], [1.984, 4.984, -15.715], [-3.722, 9.574, -15.625], [-4.538, 6.647, -15.41], [-2.057, 5.7, -14.638], [2.246, 7.322, -14.622], [-1.684, 10.292, -14.414], [1.868, 2.802, -14.297], [-0.205, 1.844, -13.459], [-2.08, 3.473, -13.552], [-4.157, 4.938, -13.291], [-1.374, 6.775, -12.848], [1.42, 6.572, -12.84], [-6.047, 6.432, -12.772], [-0.047, 5.062, -12.543], [-3.185, 7.666, -12.593], [3.166, 5.201, -12.584], [0.092, 8.187, -13.009], [-3.281, 9.686, -11.872], [1.538, 4.017, -11.764], [-1.54, 3.961, -11.706], [-4.541, 3.641, -11.798], [-3.128, 6.51, -10.841], [-0.039, 6.101, -10.642], [-6.095, 6.223, -10.764], [3.1, 6.071, -10.731], [1.49, 8.35, -9.898], [1.472, 3.301, -10.071], [-1.576, 3.259, -10.041], [-3.074, 9.439, -10.029], [-0.035, 2.294, -9.901], [-1.545, 8.438, -9.884], [-0.009, 9.416, -10.013], [-4.615, 8.46, -9.817], [-4.612, 6.538, -9.606], [-1.57, 6.515, -9.582], [0.027, 0.393, -9.587], [1.508, 6.465, -9.568], [-1.594, 4.652, -8.815], [1.507, 4.642, -8.783], [-3.023, 10.79, -8.8], [-4.547, 4.685, -8.834], [3.031, 6.713, -8.142], [-3.049, 6.729, -8.144], [-0.028, 6.711, -8.103], [-6.088, 6.722, -8.121], [-0.015, 4.862, -7.402], [3.029, 4.855, -7.4], [-3.045, 4.858, -7.412], [-1.526, 10.99, -7.398], [-3.051, 2.925, -7.126], [-1.518, 9.065, -7.117], [-0.014, 2.932, -7.124], [-4.557, 9.064, -7.091], [-1.53, 1.921, -6.824], [-3.038, 8.055, -6.821], [-0.007, 8.047, -6.808], [-6.083, 8.067, -6.817], [-3.045, 11.345, -6.253], [-4.56, 5.208, -6.26], [1.512, 5.214, -6.251], [-1.532, 5.207, -6.254], [-0.002, 7.62, -5.024], [-1.521, 1.495, -5.036], [-3.037, 7.619, -5.034], [-6.079, 7.622, -5.033], [-3.038, 10.878, -4.484], [-4.557, 4.751, -4.484], [1.519, 4.751, -4.484], [-1.519, 4.751, -4.484], [0.0, 3.757, -4.196], [-4.557, 9.885, -4.196], [-3.038, 3.757, -4.196], [-1.519, 9.885, -4.196], [0.0, 1.848, -3.866], [-4.557, 7.976, -3.866], [1.519, 7.976, -3.866], [-1.519, 7.976, -3.866], [-3.038, 12.213, -3.178], [-4.557, 6.085, -3.178], [1.519, 6.085, -3.178], [-1.519, 6.085, -3.178], [0.0, 8.141, -2.462], [-1.519, 2.013, -2.462], [-3.038, 8.141, -2.462], [-6.076, 8.141, -2.462], [0.0, 6.251, -1.775], [3.038, 6.251, -1.775], [-3.038, 6.251, -1.775], [-6.076, 6.251, -1.775], [0.0, 4.341, -1.445], [3.038, 4.341, -1.445], [-3.038, 4.341, -1.445], [-1.519, 10.469, -1.445], [0.0, 9.476, -1.156], [-1.519, 3.348, -1.156], [-3.038, 9.476, -1.156], [1.519, 3.348, -1.156], [0.0, 0.476, -0.616], [-4.557, 6.604, -0.616], [1.519, 6.604, -0.616], [-1.519, 6.604, -0.616], [0.0, 9.008, 0.616], [-1.519, 2.88, 0.616], [-3.038, 9.008, 0.616], [1.519, 2.88, 0.616], [0.0, 0.008, 1.156], [-4.557, 6.136, 1.156], [1.519, 6.136, 1.156], [-1.519, 6.136, 1.156], [0.0, 5.143, 1.445], [3.038, 5.143, 1.445], [-3.038, 5.143, 1.445], [-6.076, 5.143, 1.445], [0.0, 3.233, 1.775], [-4.557, 9.361, 1.775], [-3.038, 3.233, 1.775], [-1.519, 9.361, 1.775], [0.0, 1.343, 2.462], [-4.557, 7.471, 2.462], [1.519, 7.471, 2.462], [-1.519, 7.471, 2.462], [0.0, 9.527, 3.178], [-1.519, 3.399, 3.178], [-3.038, 9.527, 3.178], [1.519, 3.399, 3.178], [0.0, 7.636, 3.866], [-1.519, 1.509, 3.866], [-3.038, 7.636, 3.866], [-6.076, 7.636, 3.866], [0.0, 5.727, 4.196], [3.038, 5.727, 4.196], [-3.038, 5.727, 4.196], [-6.076, 5.727, 4.196], [-4.557, 4.734, 4.484], [-1.519, 4.734, 4.484], [-3.038, 10.861, 4.484], [1.519, 4.734, 4.484], [0.0, 1.859, 5.028], [-4.554, 7.984, 5.03], [1.516, 7.98, 5.033], [-1.521, 7.976, 5.043], [-4.574, 4.263, 6.256], [-1.527, 4.252, 6.244], [-3.033, 10.392, 6.259], [1.524, 4.253, 6.249], [-4.556, 7.539, 6.809], [0.001, 1.404, 6.806], [1.514, 7.512, 6.81], [-1.524, 7.521, 6.823], [3.042, 6.518, 7.088], [-6.071, 6.535, 7.101], [-0.008, 6.513, 7.121], [-3.047, 6.522, 7.141], [-3.054, 4.584, 7.388], [-0.001, 4.582, 7.388], [3.044, 4.606, 7.409], [-1.526, 10.744, 7.422], [-3.074, 2.73, 8.101], [-4.528, 8.874, 8.115], [-0.007, 2.736, 8.112], [-1.53, 8.853, 8.149], [-1.552, 4.755, 8.776], [1.511, 4.795, 8.801], [-4.592, 4.772, 8.838], [-2.988, 10.945, 8.841], [-3.003, 9.042, 9.544], [1.512, 2.969, 9.567], [-1.588, 2.912, 9.56], [0.001, 9.048, 9.615], [2.984, 7.15, 9.79], [-6.076, 7.215, 9.832], [-0.038, 7.121, 9.905], [-3.036, 7.115, 9.952], [-0.006, 0.111, 10.048], [-1.539, 6.051, 10.037], [-4.595, 6.147, 10.053], [1.493, 6.152, 10.081], [-4.489, 9.439, 10.671], [-0.073, 3.284, 10.706], [-3.06, 3.21, 10.739], [-1.522, 9.145, 10.849], [1.439, 5.368, 11.749], [4.309, 5.865, 11.811], [-4.726, 5.785, 11.823], [-1.341, 5.723, 11.854], [3.112, 4.397, 12.47], [-1.444, 7.782, 12.456], [-0.125, 4.141, 12.581], [-3.1, 2.833, 12.725], [1.704, 2.805, 12.863], [-4.534, 7.362, 13.069], [-1.027, 1.17, 13.099], [-5.221, 4.458, 13.183], [1.329, 6.576, 14.169], [-2.657, 9.6, 14.341], [-2.952, 5.016, 14.264], [0.84, 1.86, 14.518], [-0.104, 8.839, 15.245], [-1.607, 2.76, 15.264], [-2.718, 7.299, 15.445], [-0.795, 5.809, 15.361], [1.132, 4.33, 15.541], [3.75, 5.736, 15.644], [-5.365, 5.859, 15.762], [-4.603, 8.84, 15.822], [-2.87, 5.038, 16.852], [0.885, 2.037, 16.992], [-2.494, 9.61, 16.914], [1.25, 6.61, 16.816], [-5.001, 4.259, 18.205], [-1.206, 1.216, 18.176], [-6.917, 5.802, 18.237], [-3.099, 2.741, 18.074], [-0.46, 4.294, 18.128], [-4.122, 7.328, 18.34], [-1.184, 7.33, 18.064], [2.564, 4.328, 18.265], [-2.544, 9.626, 19.502], [1.259, 6.598, 19.488], [0.894, 2.03, 19.522], [-2.91, 5.006, 19.488], [-4.627, 8.907, 20.873], [-0.821, 5.816, 20.791], [1.066, 4.296, 20.905], [-2.709, 7.352, 20.866], [-0.046, 8.864, 20.745], [3.719, 5.809, 20.903], [-5.442, 5.875, 20.744], [-1.58, 2.735, 20.776], [0.841, 1.985, 22.129], [-2.898, 5.003, 22.057], [1.3, 6.597, 22.129], [-2.551, 9.68, 22.083]]}}], "notes_on_the_results": {"notes": ["in cell 1 one or more of the contact's atoms have at least four O neighbours, as in their oxide, which the mixed layer's thickness can miss; the barrier is that of this reacted interface", "in cell 1 the two interfaces together hold much more O than the semiconductor's formula gives, as the search could add and remove atoms; a real contact with less O to draw on could have another barrier", "at electron barriers under 0.31 eV the Fermi level is inside r²SCAN's own conduction band, whose electrons may hold the barrier up", "a negative interface energy may mean that the two crystals gain by reacting, or may come from where a free chemical potential was put in its range. The barrier is that of the arrangements found, and another search could give a different one", "the search could add or remove atoms at the chemical potentials given, as if from a reservoir, and the interface energy includes what that gained; had the two crystals been their only source, with pure elements left over, the same cells would give −0.06 J/m², or less if those elements reacted in turn", "the valence edge is the highest level on the k-mesh, without spin–orbit coupling, so the gap and the hole barrier may be a little over this method's converged values"]}, "run_times": ["structure search with the learned potential PET-MAD (238 atoms): 905 s on 16 vCPUs (AMD EPYC).", "r²SCAN relaxation (238 atoms): 536 s on 16 vCPUs (Intel Xeon).", "r²SCAN single point (238 atoms): 1,484 s on 60 vCPUs (Intel Xeon)."]}